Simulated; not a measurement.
{"material": "amorphous Sc₀.₇Zn₀.₃O₁.₃₅ on monolayer WS₂", "family": "amorphous insulators on monolayer channels", "design": {"channel": "WS2", "host": "Sc", "guest": "Zn", "share": 0.3, "nitrogen": 0}, "what": "one periodic stack of partly crystallised Sc₀.₇Zn₀.₃O₁.₃₅ and monolayer WS₂, with two interfaces", "formula": "Sc38W12Zn16H8O77S24", "method": "A stack is periodic, with one perfect trigonal prismatic sheet of 12 formula units between the two faces of a film of the insulator. The film was melted and quenched alone by the learned potential PET-MAD, with every mass set to 25 u, and four hydrogens on each face, which extra anions balance (two H₂O in an oxide). Restraints kept it within 21 Å, the anions apart, and each hydrogen on an anion near its face. That potential, with D3's dispersion, laid the sheet on the film and set the stack's height. Then r²SCAN+rVV10 relaxed its atoms for up to about eight steps at Γ, and r²SCAN at one other k-point lined up the sheet and the film's middle by the potentials at their atoms. The insulator's edges are medians over 6 cells of the glass alone, which PET-MAD quenched and r²SCAN relaxed. They are from PBE0 with 1/ε∞ of exact exchange, in one snapshot of PET-MAD's zero-point and 300 K vibrations. The sheet is cut from the 2H crystal, as r²SCAN+rVV10 relaxes that. Its edges are the free sheet's in HSE06, each moved as spin–orbit coupling moves r²SCAN's. The code is our DFT code, but for the crystal, the spin–orbit shifts and the glass's ε∞, which are VASP's.", "check_against_measurements": {"summary": "This method failed its check, against 20 barriers for holes by photoemission on MoS₂ and WS₂ of one or more layers. A change of insulator was 1.31 eV off (root mean square), where 0.5 was allowed and predicting no change gives 1.28. The values were 1.0 eV off, and the worst, one each of TiO₂ and ZnO, 2.5 eV. Three changes of channel on silica were 0.95 eV off, against 0.57. Six conduction edges by internal photoemission were from 0.4 eV too low to 1.4 eV too high. These figures are from before hydrogen was tethered to the anions in the melt. The channel's gap, which the barrier for electrons subtracts, is unchecked, as are the density, the permittivity and the bonds.", "properties": {}}, "caveats": ["The barriers rest on the dipoles of the film's faces, which the potential and the assumed amount of hydrogen set, and the standard errors leave that out. The potential feels no long-range field, and nothing keeps a film unpolarised. So a stack's barriers are for the film's middle, between faces whose own can differ by 2 eV. An insulator that is grown on a sheet may meet it quite differently, and its screening of the sheet's gap isn't included.", "A stack has a gap if r²SCAN gives it over 0.3 eV at its one k-point. The others are averaged in, and the mean is unsound if they are the majority.", "By our own rule, a cell is partly crystallised if its cations' strongest Bragg peak is over half a perfect crystal's. Glassy ones have 0.15 to 0.4 of it, and some lie between.", "The hybrid's gaps of these glasses can miss those of real films by about 2 eV either way. Silica's is 9.9 eV against a measured 8.9 (Afanas'ev and Stesmans, 2000).", "The quick quench leaves defects in some films, such as molecules of water, or silicon with under four anions."], "this_stack": {"electron_barrier_ev": 2.258, "hole_barrier_ev": 0.873, "r2scan_gap_at_one_k_point_ev": 1.873}, "mean_of_all_stacks": {"electron_barrier_ev": 2.009, "hole_barrier_ev": 1.124, "percent_with_a_gap": 100.0}, "partly_crystallised": true, "strongest_bragg_peak_of_the_cations": 0.639, "closest_pair_across_without_hydrogen": {"atoms": "S–O", "angstrom": 2.93}, "hydrogens_on_no_anion": 0, "quench_ps": 15.0, "structure_from_learned_potential": {"lattice_angstrom": [[10.97, 0.0, 0.0], [-5.485, 9.5, 0.0], [0.0, 0.0, 24.488]], "sites_fractional": [["W", 0.1599, 0.6598, 0.06], ["S", 0.8279, 0.3288, 0.9948], ["S", 0.828, 0.3281, 0.1222], ["W", 0.328, 0.9949, 0.0594], ["S", 0.9958, 0.6608, 0.995], ["S", 0.9938, 0.6628, 0.123], ["W", 0.1615, 0.1611, 0.0582], ["S", 0.8289, 0.8281, 0.9933], ["S", 0.8272, 0.83, 0.1183], ["W", 0.3281, 0.4945, 0.0592], ["S", 0.9967, 0.1635, 0.9935], ["S", 0.9928, 0.1607, 0.1204], ["W", 0.4959, 0.828, 0.0591], ["S", 0.1622, 0.4957, 0.9953], ["S", 0.1604, 0.493, 0.1234], ["W", 0.4951, 0.3286, 0.059], ["S", 0.1634, 0.9949, 0.9949], ["S", 0.1599, 0.9937, 0.1219], ["W", 0.6598, 0.66, 0.0573], ["S", 0.3284, 0.3283, 0.995], ["S", 0.3271, 0.327, 0.1227], ["W", 0.8275, 0.9967, 0.0564], ["S", 0.493, 0.661, 0.9946], ["S", 0.4963, 0.6617, 0.1225], ["W", 0.6613, 0.1616, 0.0585], ["S", 0.3269, 0.8255, 0.9976], ["S", 0.3285, 0.8287, 0.1233], ["W", 0.8281, 0.4953, 0.0589], ["S", 0.4937, 0.161, 0.9951], ["S", 0.4948, 0.1618, 0.1229], ["W", 0.9959, 0.828, 0.0577], ["S", 0.6613, 0.4934, 0.9945], ["S", 0.6619, 0.4968, 0.1225], ["W", 0.9946, 0.3286, 0.0582], ["S", 0.6588, 0.9949, 0.9939], ["S", 0.6633, 0.9959, 0.1218], ["O", 0.3916, 0.6686, 0.4055], ["O", 0.1445, 0.7973, 0.7894], ["Sc", 0.959, 0.7366, 0.7401], ["O", 0.7329, 0.5143, 0.3275], ["Sc", 0.8768, 0.0018, 0.5811], ["O", 0.1819, 0.468, 0.5045], ["O", 0.6407, 0.4753, 0.5177], ["O", 0.6236, 0.3712, 0.7261], ["O", 0.425, 0.0952, 0.6866], ["O", 0.6462, 0.8071, 0.7991], ["Sc", 0.052, 0.3883, 0.432], ["O", 0.4486, 0.8796, 0.308], ["Zn", 0.7633, 0.6695, 0.2813], ["O", 0.1804, 0.2126, 0.7342], ["Sc", 0.1733, 0.6225, 0.6497], ["Sc", 0.4705, 0.0576, 0.343], ["O", 0.1805, 0.9295, 0.5015], ["O", 0.5213, 0.9878, 0.4146], ["Sc", 0.3976, 0.2452, 0.7387], ["O", 0.055, 0.9906, 0.5887], ["Zn", 0.1621, 0.9234, 0.8457], ["Sc", 0.0466, 0.8069, 0.6118], ["O", 0.3632, 0.343, 0.3128], ["Sc", 0.5307, 0.3396, 0.4533], ["O", 0.108, 0.4496, 0.7158], ["O", 0.839, 0.169, 0.6028], ["O", 0.6133, 0.8724, 0.7009], ["Sc", 0.8395, 0.5059, 0.4961], ["O", 0.0388, 0.5103, 0.5858], ["O", 0.9799, 0.4149, 0.3562], ["O", 0.3604, 0.3195, 0.504], ["Zn", 0.539, 0.7148, 0.6465], ["O", 0.118, 0.1204, 0.2226], ["Sc", 0.3606, 0.9771, 0.4625], ["O", 0.4269, 0.587, 0.7083], ["Sc", 0.8949, 0.5424, 0.3772], ["Sc", 0.0166, 0.3233, 0.56], ["Sc", 0.4767, 0.078, 0.8388], ["O", 0.8885, 0.6553, 0.5617], ["O", 0.227, 0.3814, 0.406], ["O", 0.5353, 0.1681, 0.4945], ["Sc", 0.166, 0.1221, 0.6522], ["Zn", 0.9969, 0.8425, 0.4691], ["Zn", 0.7551, 0.3926, 0.7834], ["Sc", 0.2969, 0.9307, 0.7341], ["Zn", 0.4825, 0.807, 0.5624], ["Sc", 0.1985, 0.1858, 0.373], ["O", 0.7346, 0.3881, 0.4273], ["O", 0.8509, 0.8664, 0.5116], ["O", 0.5244, 0.5058, 0.4119], ["O", 0.2642, 0.8919, 0.389], ["Sc", 0.5477, 0.8363, 0.4514], ["Sc", 0.4604, 0.7626, 0.7601], ["O", 0.8636, 0.6665, 0.4356], ["Zn", 0.6718, 0.0257, 0.6524], ["O", 0.1346, 0.9245, 0.6851], ["O", 0.1761, 0.0349, 0.3158], ["O", 0.1237, 0.2908, 0.6261], ["O", 0.8919, 0.8062, 0.234], ["Zn", 0.3125, 0.4515, 0.6397], ["O", 0.7604, 0.1965, 0.703], ["O", 0.2158, 0.7937, 0.597], ["O", 0.3426, 0.6314, 0.6076], ["Sc", 0.054, 0.1083, 0.8], ["Zn", 0.5452, 0.353, 0.3315], ["O", 0.4725, 0.1855, 0.2719], ["Zn", 0.3591, 0.9986, 0.6103], ["Sc", 0.7181, 0.6938, 0.388], ["O", 0.7672, 0.6999, 0.7123], ["Sc", 0.0726, 0.5073, 0.2866], ["O", 0.1463, 0.3129, 0.8312], ["O", 0.7004, 0.0265, 0.4958], ["O", 0.679, 0.1807, 0.3474], ["O", 0.0747, 0.6705, 0.324], ["Sc", 0.5806, 0.5252, 0.7047], ["O", 0.5814, 0.5549, 0.6162], ["Sc", 0.6998, 0.1802, 0.4324], ["O", 0.2972, 0.6075, 0.8048], ["Sc", 0.3937, 0.5213, 0.3459], ["Zn", 0.0938, 0.8527, 0.3486], ["O", 0.0395, 0.573, 0.4559], ["Zn", 0.6214, 0.2376, 0.6743], ["O", 0.3678, 0.8128, 0.5], ["Sc", 0.1285, 0.604, 0.7737], ["O", 0.5312, 0.9941, 0.5965], ["O", 0.8992, 0.8148, 0.3409], ["Sc", 0.2958, 0.7406, 0.3545], ["O", 0.6798, 0.8378, 0.594], ["O", 0.9612, 0.9038, 0.7777], ["Zn", 0.2902, 0.1832, 0.2616], ["Sc", 0.1795, 0.1134, 0.5204], ["O", 0.6723, 0.2274, 0.8252], ["Sc", 0.2765, 0.4338, 0.7666], ["O", 0.0902, 0.0362, 0.8749], ["Zn", 0.8556, 0.5008, 0.6166], ["O", 0.887, 0.1916, 0.4149], ["O", 0.2811, 0.745, 0.7147], ["O", 0.8841, 0.1063, 0.7695], ["O", 0.9865, 0.6413, 0.6689], ["Sc", 0.8643, 0.1909, 0.3256], ["Sc", 0.801, 0.8958, 0.734], ["Sc", 0.9705, 0.9913, 0.2862], ["O", 0.0104, 0.1561, 0.5214], ["O", 0.0816, 0.0537, 0.4366], ["O", 0.2655, 0.5727, 0.3038], ["Sc", 0.963, 0.2288, 0.6912], ["O", 0.7897, 0.0036, 0.2866], ["O", 0.4884, 0.9577, 0.7825], ["Zn", 0.6107, 0.8577, 0.3054], ["O", 0.9293, 0.3208, 0.2519], ["Sc", 0.6945, 0.6788, 0.547], ["O", 0.5262, 0.6776, 0.5066], ["Zn", 0.7067, 0.1052, 0.7762], ["O", 0.5948, 0.6738, 0.3158], ["O", 0.0384, 0.1715, 0.3307], ["O", 0.3243, 0.9478, 0.8901], ["Sc", 0.6806, 0.1626, 0.55], ["O", 0.8532, 0.322, 0.5087], ["Sc", 0.1757, 0.6485, 0.5221], ["Sc", 0.4972, 0.3494, 0.5816], ["O", 0.3209, 0.1444, 0.5859], ["O", 0.4293, 0.1997, 0.3904], ["O", 0.329, 0.0892, 0.7956], ["O", 0.6741, 0.3276, 0.6031], ["Sc", 0.369, 0.4988, 0.4691], ["O", 0.4485, 0.421, 0.7761], ["O", 0.9235, 0.5558, 0.7818], ["O", 0.3913, 0.3298, 0.6612], ["O", 0.7188, 0.8654, 0.4109], ["Sc", 0.8808, 0.0262, 0.4562], ["O", 0.9259, 0.0327, 0.6691], ["H", 0.889, 0.2851, 0.2165], ["H", 0.1093, 0.1945, 0.2055], ["H", 0.8718, 0.8026, 0.1956], ["H", 0.5295, 0.194, 0.2406], ["H", 0.6586, 0.7636, 0.8309], ["H", 0.0182, 0.9877, 0.9019], ["H", 0.1665, 0.345, 0.8683], ["H", 0.3124, 0.8857, 0.9201]]}, "structure_after_r2scan": {"lattice_angstrom": [[10.97, 0.0, 0.0], [-5.485, 9.5, 0.0], [0.0, 0.0, 24.488]], "sites_fractional": [["W", 0.1287, 0.6135, 0.0544], ["S", 0.7958, 0.281, 0.9895], ["S", 0.7959, 0.2809, 0.1176], ["W", 0.2959, 0.9475, 0.0542], ["S", 0.9635, 0.6142, 0.9896], ["S", 0.9619, 0.6144, 0.1182], ["W", 0.1292, 0.1137, 0.0535], ["S", 0.7967, 0.7811, 0.9887], ["S", 0.7937, 0.7807, 0.1151], ["W", 0.2961, 0.4475, 0.0534], ["S", 0.9635, 0.1152, 0.9889], ["S", 0.9615, 0.113, 0.1172], ["W", 0.4628, 0.7805, 0.0538], ["S", 0.1291, 0.4479, 0.9897], ["S", 0.1293, 0.4463, 0.118], ["W", 0.463, 0.2815, 0.0535], ["S", 0.1307, 0.9471, 0.99], ["S", 0.1289, 0.9479, 0.1182], ["W", 0.6279, 0.613, 0.0524], ["S", 0.2958, 0.2805, 0.9892], ["S", 0.2962, 0.2808, 0.1173], ["W", 0.7955, 0.9487, 0.0524], ["S", 0.4614, 0.6141, 0.9889], ["S", 0.463, 0.6136, 0.1175], ["W", 0.6292, 0.1143, 0.0537], ["S", 0.2949, 0.7795, 0.991], ["S", 0.2963, 0.7806, 0.1184], ["W", 0.796, 0.4479, 0.0536], ["S", 0.4624, 0.1144, 0.99], ["S", 0.463, 0.1151, 0.118], ["W", 0.9636, 0.7811, 0.0535], ["S", 0.6294, 0.4467, 0.9889], ["S", 0.6292, 0.4484, 0.1175], ["W", 0.9625, 0.2805, 0.0534], ["S", 0.6276, 0.9477, 0.989], ["S", 0.63, 0.9478, 0.1176], ["O", 0.4015, 0.6826, 0.4068], ["O", 0.1503, 0.8061, 0.7895], ["Sc", 0.9625, 0.7458, 0.7421], ["O", 0.7427, 0.5302, 0.3296], ["Sc", 0.8866, 0.0156, 0.5826], ["O", 0.1917, 0.483, 0.5058], ["O", 0.6501, 0.4892, 0.5192], ["O", 0.6304, 0.3822, 0.7284], ["O", 0.4315, 0.1075, 0.6881], ["O", 0.6514, 0.8156, 0.8011], ["Sc", 0.0608, 0.4015, 0.4341], ["O", 0.4599, 0.8941, 0.3101], ["Zn", 0.7768, 0.6873, 0.2834], ["O", 0.189, 0.2242, 0.7363], ["Sc", 0.184, 0.635, 0.6505], ["Sc", 0.4801, 0.0719, 0.3447], ["O", 0.1903, 0.9424, 0.5035], ["O", 0.5318, 0.0034, 0.4165], ["Sc", 0.4054, 0.2568, 0.7409], ["O", 0.0647, 0.0043, 0.5903], ["Zn", 0.1677, 0.9347, 0.8442], ["Sc", 0.0555, 0.8206, 0.6138], ["O", 0.3723, 0.3566, 0.3139], ["Sc", 0.5405, 0.3538, 0.4547], ["O", 0.1155, 0.4601, 0.7162], ["O", 0.8497, 0.1834, 0.605], ["O", 0.6206, 0.8847, 0.7027], ["Sc", 0.8491, 0.5184, 0.4985], ["O", 0.0469, 0.5243, 0.5866], ["O", 0.9875, 0.4274, 0.3587], ["O", 0.3702, 0.3331, 0.5053], ["Zn", 0.5487, 0.7265, 0.6481], ["O", 0.1291, 0.1425, 0.2216], ["Sc", 0.3719, 0.9925, 0.4644], ["O", 0.4333, 0.5984, 0.7096], ["Sc", 0.9048, 0.5572, 0.3799], ["Sc", 0.0276, 0.3374, 0.5612], ["Sc", 0.4797, 0.0828, 0.8406], ["O", 0.8972, 0.6678, 0.5643], ["O", 0.2362, 0.3951, 0.4072], ["O", 0.5469, 0.1831, 0.4962], ["Sc", 0.1757, 0.1351, 0.6541], ["Zn", 0.007, 0.856, 0.4711], ["Zn", 0.7588, 0.4, 0.7865], ["Sc", 0.3018, 0.9406, 0.7342], ["Zn", 0.4938, 0.8198, 0.5634], ["Sc", 0.209, 0.2012, 0.3745], ["O", 0.7444, 0.4021, 0.4293], ["O", 0.8608, 0.88, 0.5133], ["O", 0.5334, 0.5191, 0.4129], ["O", 0.2756, 0.9074, 0.3903], ["Sc", 0.558, 0.8508, 0.4526], ["Sc", 0.4662, 0.7723, 0.7614], ["O", 0.8711, 0.6802, 0.4378], ["Zn", 0.678, 0.0369, 0.6536], ["O", 0.1407, 0.9372, 0.6869], ["O", 0.1856, 0.0487, 0.3164], ["O", 0.1329, 0.3023, 0.6271], ["O", 0.899, 0.8212, 0.2329], ["Zn", 0.3214, 0.4635, 0.641], ["O", 0.7652, 0.206, 0.7047], ["O", 0.2246, 0.807, 0.5985], ["O", 0.3516, 0.6433, 0.6082], ["Sc", 0.0613, 0.121, 0.8012], ["Zn", 0.5551, 0.3685, 0.3332], ["O", 0.4817, 0.2003, 0.2735], ["Zn", 0.3696, 0.0127, 0.6106], ["Sc", 0.7263, 0.7063, 0.3897], ["O", 0.7738, 0.7125, 0.7138], ["Sc", 0.0803, 0.52, 0.29], ["O", 0.1525, 0.3245, 0.8325], ["O", 0.7114, 0.0401, 0.4973], ["O", 0.6889, 0.1955, 0.3488], ["O", 0.0839, 0.684, 0.3262], ["Sc", 0.587, 0.5355, 0.7066], ["O", 0.5902, 0.5682, 0.6177], ["Sc", 0.7104, 0.1949, 0.434], ["O", 0.3, 0.6185, 0.8061], ["Sc", 0.4036, 0.536, 0.347], ["Zn", 0.1044, 0.8682, 0.3513], ["O", 0.0478, 0.5868, 0.4574], ["Zn", 0.6292, 0.2507, 0.6758], ["O", 0.3782, 0.8268, 0.5014], ["Sc", 0.1313, 0.6123, 0.773], ["O", 0.5406, 0.0073, 0.5972], ["O", 0.9099, 0.8293, 0.3415], ["Sc", 0.3055, 0.7545, 0.356], ["O", 0.6887, 0.852, 0.5958], ["O", 0.9679, 0.9152, 0.7805], ["Zn", 0.2988, 0.1962, 0.2631], ["Sc", 0.1886, 0.1275, 0.5221], ["O", 0.6757, 0.2338, 0.8287], ["Sc", 0.282, 0.4448, 0.7677], ["O", 0.1001, 0.0468, 0.8771], ["Zn", 0.8661, 0.5144, 0.6191], ["O", 0.8969, 0.204, 0.4158], ["O", 0.2892, 0.7563, 0.7156], ["O", 0.8906, 0.1174, 0.7712], ["O", 0.9984, 0.6542, 0.6717], ["Sc", 0.8742, 0.205, 0.3275], ["Sc", 0.8079, 0.9084, 0.7356], ["Sc", 0.9814, 0.0059, 0.2874], ["O", 0.0197, 0.1696, 0.5226], ["O", 0.0918, 0.0674, 0.4379], ["O", 0.2735, 0.5864, 0.3056], ["Sc", 0.9686, 0.2404, 0.6914], ["O", 0.8008, 0.0192, 0.2869], ["O", 0.4934, 0.9667, 0.7843], ["Zn", 0.6227, 0.8733, 0.3079], ["O", 0.942, 0.3353, 0.2529], ["Sc", 0.7042, 0.6919, 0.5483], ["O", 0.5372, 0.692, 0.5073], ["Zn", 0.7122, 0.1154, 0.7777], ["O", 0.6056, 0.6885, 0.3171], ["O", 0.0492, 0.1856, 0.331], ["O", 0.3228, 0.9322, 0.8895], ["Sc", 0.6908, 0.1761, 0.5515], ["O", 0.8639, 0.3343, 0.5094], ["Sc", 0.1856, 0.6638, 0.5236], ["Sc", 0.507, 0.3635, 0.5829], ["O", 0.3307, 0.1589, 0.5876], ["O", 0.4387, 0.2136, 0.3919], ["O", 0.3351, 0.0988, 0.7979], ["O", 0.684, 0.3416, 0.6047], ["Sc", 0.3781, 0.5126, 0.4705], ["O", 0.4552, 0.4337, 0.7777], ["O", 0.9269, 0.5646, 0.784], ["O", 0.401, 0.3433, 0.6638], ["O", 0.7282, 0.8796, 0.4114], ["Sc", 0.8903, 0.0391, 0.4573], ["O", 0.9344, 0.0452, 0.6711], ["H", 0.9001, 0.2851, 0.2198], ["H", 0.118, 0.2243, 0.2192], ["H", 0.8636, 0.8202, 0.1969], ["H", 0.5452, 0.2098, 0.2445], ["H", 0.6656, 0.7654, 0.8302], ["H", 0.014, 0.9861, 0.8964], ["H", 0.1669, 0.363, 0.8686], ["H", 0.3091, 0.8381, 0.8884]]}, "definitions": "The barrier for holes is the channel's valence edge less the insulator's, and that for electrons is the insulator's conduction edge less the channel's. By our own rule, the glass's valence edge passes over one filled level for every 20 anions, which in oxides usually puts it 0.2 to 0.7 eV under the highest, and with nitrogen can put it further. Its conduction edge passes over up to as many empty levels that are spread over fewer than ten atoms.", "run_times": ["r²SCAN and HSE06 on the channel in our DFT code, 2 runs (3 to 12 atoms): 22 to 28 s each on 16 vCPUs (AMD EPYC, Intel Xeon).", "melt, quench and vibrations of the glass with PET-MAD, 6 runs (115 atoms): 2,001 to 2,467 s each on 4 vCPUs (AMD EPYC).", "r²SCAN relaxation of the glass in our DFT code, 6 runs (115 atoms): 135 to 514 s each on 16 vCPUs (AMD EPYC, Intel Xeon).", "levels of the glass in our DFT code, once with HSE06 and twice with dielectric-dependent PBE0, 6 runs (115 atoms): 299 to 653 s each on 16 vCPUs (AMD EPYC, Intel Xeon).", "melt and quench of the film with PET-MAD, 16 runs (139 atoms): 829 to 2,137 s each on 4 vCPUs (AMD EPYC, Intel Xeon).", "relaxation of the sheet on the film with PET-MAD and D3, 16 runs (175 atoms): 298 to 746 s each on 4 vCPUs (AMD EPYC, Intel Xeon).", "r²SCAN+rVV10 relaxation of the stack in our DFT code, 16 runs (175 atoms): 51 to 235 s each on 16 vCPUs (AMD EPYC, Intel Xeon)."]}